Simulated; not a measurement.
{"material": "Sb(0001) on MoN(10−11) (δ-MoN structure)", "family": "metal films on conducting carbides and nitrides", "design": {"metal": "Sb(0001)", "substrate": "MoN(10-11)"}, "interface": "Sb(0001) on MoN(10−11) (δ-MoN structure)", "metal_structure": "α-arsenic", "model": "A clean film on a clean face, at 0 K. It is strained to a common cell with at least six of its atoms to a layer, and never to a smaller one or a multiple of that, even where the two lattices match, so it usually meets the face at many different sites. The work of adhesion is the work to part them, or twice the metal's surface energy if that is less. The contact angle follows from it by the Young–Dupré equation.", "method": "r²SCAN+rVV10 with PAW at 450 eV, in the DFT code. The learned potential PET-MAD searched for the face's reconstruction and the film's placing, and DFT relaxed the lowest that it found, with the ceramic's lower half held and the film's outer layers rigid. There is no dipole correction. Each material's crystal and surface energy, and an insulator's band edges, were calculated once beforehand, and aren't among this design's timed runs.", "check_against_measurements": {"summary": "The work of adhesion was compared with published wetting, mostly read at second hand (Samsonov 1980, Xiao 1996, Nicholas 1998, Frage 2002, and others). Nearly all is of liquid drops, whose works were divided by 0.78, the median ratio of the liquids' measured tensions to the calculated surface energies. Only six pairs on these crystals were scored, too few for a verdict. Changes between Ag, Cu, Co and Ni on TiN were 0.89 J/m² off, against 1.68 for predicting none. The one change of substrate was 2.7 J/m² off, against a single doubtful angle for Co on ZrN, so the least change is supported only for a change of metal. On TiN and TiC, Ag, Cu, Co and Sn came out 0.5 to 1.2 J/m² too high. Pairs that reacted in the laboratory or were disputed were left out, though some are allowed here, such as Co on TiC. The angle was not scored, and the height is unchecked. Those six are all on the rock salt structure. Two that were found later, Cu on Mo₂C and Ag on Ti₂SnC, were missed by 0.1 and 0.2 J/m². The second was calculated to wet fully, so its value is just twice silver's surface energy. The other structures are unchecked, as are films of Sb, Bi and compounds.", "properties": {"work of adhesion": {"bar": "missed, with an error in a change of 1.30 J/m² where at most 0.45 was allowed, on 4 independent changes where 8 were needed", "least_change_taken_as_resolved": "1.5 J/m²"}}}, "work_of_adhesion_J_per_m2": 0.6, "work_to_part_J_per_m2": 1.48, "work_to_part_before_sides_relax_J_per_m2": 1.63, "work_to_part_by_PET_MAD_J_per_m2": 1.16, "given_back_as_sides_relax_J_per_m2": {"film": 0.09, "ceramic": 0.06}, "contact_angle_degrees": 0, "metal_surface_energy_J_per_m2": 0.3, "ceramic_surface_energy_mean_of_both_faces_J_per_m2": 2.66, "first_layer_above_highest_ceramic_atom_angstrom": 2.28, "first_layer_to_nearest_ceramic_atom": {"Sb–N": {"least_angstrom": 3.04, "mean_angstrom": 3.16, "film_atoms": 8, "film_atoms_near_the_least": 8, "near_means_within_angstrom": 0.35}, "Sb–Mo": {"least_angstrom": 2.67, "mean_angstrom": 2.79, "film_atoms": 8, "film_atoms_near_the_least": 8, "near_means_within_angstrom": 0.35}}, "in_the_top_angstrom_of_a_cell_of_the_bare_face": "4 N and 4 Mo", "area_angstrom2": 128.8, "film_principal_strains": [0.0007, -0.0081], "angle_as_laid_between_film_shortest_in_plane_bond_and_face_shortest_repeat_degrees": 0.0, "k_mesh": [2, 2, 1], "crystals": ["MoN is indexed in P63mc, with a = 5.723 Å, c = 5.630 Å, as DFT relaxed it. It started from the Crystallography Open Database's entry 1532798, which PET-MAD relaxed first.", "Sb is indexed in R-3m, with a = 4.328 Å, c = 11.344 Å, as DFT relaxed it. It started from the Crystallography Open Database's entry 9009655, which PET-MAD relaxed first."], "structure_relaxed_by_PET_MAD": {"cell_angstrom": [[-10.068, 5.347, 0.0], [-3.948, -10.695, 0.0], [0.0, 0.0, 32.415]], "elements": ["N", "N", "N", "N", "N", "N", "Mo", "Mo", "Mo", "Mo", "Mo", "Mo", "Mo", "Mo", "Mo", "Mo", "Mo", "Mo", "N", "N", "N", "N", "N", "N", "N", "N", "N", "N", "N", "N", "Mo", "Mo", "Mo", "Mo", "Mo", "Mo", "Mo", "Mo", "Mo", "Mo", "Mo", "Mo", "N", "N", "N", "N", "N", "N", "N", "N", "N", "N", "N", "N", "Mo", "Mo", "Mo", "Mo", "Mo", "Mo", "Mo", "Mo", "Mo", "Mo", "Mo", "Mo", "N", "N", "N", "N", "N", "N", "N", "N", "N", "N", "N", "N", "Mo", "Mo", "Mo", "Mo", "Mo", "Mo", "Mo", "Mo", "Mo", "Mo", "Mo", "Mo", "N", "N", "N", "N", "N", "N", "N", "N", "N", "N", "N", "N", "Mo", "Mo", "Mo", "Mo", "Mo", "Mo", "Mo", "Mo", "Mo", "Mo", "Mo", "Mo", "N", "N", "N", "N", "N", "N", "N", "N", "N", "N", "N", "N", "Mo", "Mo", "Mo", "Mo", "Mo", "Mo", "Mo", "Mo", "Mo", "Mo", "Mo", "Mo", "N", "N", "N", "N", "N", "N", "Sb", "Sb", "Sb", "Sb", "Sb", "Sb", "Sb", "Sb", "Sb", "Sb", "Sb", "Sb", "Sb", "Sb", "Sb", "Sb", "Sb", "Sb", "Sb", "Sb", "Sb", "Sb", "Sb", "Sb", "Sb", "Sb", "Sb", "Sb", "Sb", "Sb", "Sb", "Sb", "Sb", "Sb", "Sb", "Sb", "Sb", "Sb", "Sb", "Sb", "Sb", "Sb", "Sb", "Sb", "Sb", "Sb", "Sb", "Sb"], "positions_angstrom": [[-11.019, -1.142, 5.5], [-8.979, -6.489, 5.5], [-2.991, -1.142, 5.5], [-10.013, -3.822, 5.52], [-4.025, 1.526, 5.52], [-1.985, -3.822, 5.52], [-7.929, -3.026, 5.948], [-5.889, -8.374, 5.948], [-9.969, 2.321, 5.948], [-2.791, -5.67, 5.96], [-10.819, -5.67, 5.96], [-4.831, -0.323, 5.96], [-11.844, -2.978, 5.959], [-5.856, 2.369, 5.959], [-3.816, -2.978, 5.959], [-8.965, -0.358, 5.964], [-6.925, -5.705, 5.964], [-0.937, -0.358, 5.964], [-12.954, -4.945, 6.04], [-6.966, 0.403, 6.04], [-4.926, -4.945, 6.04], [-3.917, -7.618, 6.036], [-7.997, 3.076, 6.036], [-5.957, -2.271, 6.036], [-7.985, -4.558, 7.403], [-1.997, 0.79, 7.403], [-10.025, 0.79, 7.403], [-8.989, -1.918, 7.4], [-6.948, -7.266, 7.4], [-0.96, -1.918, 7.4], [-11.061, -1.164, 7.582], [-9.021, -6.511, 7.582], [-3.032, -1.164, 7.582], [-4.981, -6.474, 7.509], [-9.062, 4.22, 7.509], [-7.022, -1.127, 7.509], [-3.949, -9.185, 7.502], [-8.029, 1.51, 7.502], [-5.989, -3.837, 7.502], [-10.037, -3.823, 7.6], [-4.049, 1.525, 7.6], [-2.009, -3.823, 7.6], [-11.995, -3.05, 8.037], [-6.006, 2.297, 8.037], [-3.966, -3.05, 8.037], [-2.943, -5.715, 8.037], [-10.971, -5.715, 8.037], [-4.983, -0.368, 8.037], [-4.725, -7.934, 9.15], [-8.805, 2.761, 9.15], [-6.765, -2.587, 9.15], [-13.87, -5.287, 9.165], [-7.881, 0.061, 9.165], [-5.841, -5.287, 9.165], [-11.808, -4.519, 9.644], [-5.819, 0.828, 9.644], [-3.779, -4.519, 9.644], [-8.772, -1.941, 9.602], [-6.732, -7.289, 9.602], [-0.744, -1.941, 9.602], [-7.836, -4.395, 9.602], [-1.848, 0.952, 9.602], [-9.876, 0.952, 9.602], [-2.718, -7.163, 9.653], [-6.798, 3.532, 9.653], [-4.758, -1.815, 9.653], [-10.764, -1.044, 9.768], [-8.724, -6.391, 9.768], [-2.736, -1.044, 9.768], [-9.87, -3.766, 9.885], [-3.882, 1.582, 9.885], [-1.842, -3.766, 9.885], [-3.869, -6.076, 11.128], [-11.895, -6.079, 11.133], [-5.907, -0.733, 11.129], [-12.894, -3.387, 11.12], [-6.908, 1.965, 11.121], [-4.866, -3.384, 11.125], [-4.883, -8.021, 11.308], [-8.965, 2.676, 11.314], [-6.923, -2.676, 11.314], [-10.914, -2.57, 11.3], [-8.876, -7.913, 11.299], [-2.888, -2.568, 11.302], [-11.9, -0.01, 11.303], [-9.86, -5.36, 11.305], [-3.87, -0.014, 11.301], [-13.97, -5.296, 11.292], [-7.981, 0.054, 11.285], [-5.943, -5.291, 11.293], [-7.902, -4.546, 11.795], [-1.912, 0.8, 11.792], [-9.941, 0.804, 11.791], [-8.89, -1.862, 11.778], [-6.852, -7.206, 11.78], [-0.864, -1.861, 11.784], [-10.679, -4.077, 12.909], [-4.701, 1.272, 12.908], [-2.653, -4.069, 12.908], [-11.744, -1.422, 12.957], [-9.69, -6.76, 12.958], [-3.699, -1.419, 12.958], [-9.714, -0.66, 13.455], [-7.672, -5.995, 13.494], [-1.678, -0.664, 13.494], [-12.664, -3.365, 13.321], [-6.692, 2.03, 13.322], [-4.63, -3.334, 13.344], [-3.657, -5.925, 13.322], [-11.66, -5.945, 13.345], [-5.678, -0.622, 13.324], [-8.688, -3.313, 13.492], [-6.654, -8.655, 13.46], [-10.733, 2.05, 13.492], [-4.672, -7.913, 13.549], [-8.742, 2.789, 13.542], [-6.7, -2.56, 13.541], [-13.728, -5.241, 13.546], [-7.754, 0.105, 13.556], [-5.703, -5.235, 13.545], [-9.756, -2.181, 14.901], [-7.709, -7.543, 14.902], [-1.728, -2.191, 14.914], [-8.734, -4.862, 14.896], [-2.744, 0.493, 14.884], [-10.766, 0.478, 14.881], [-10.874, -4.1, 15.068], [-4.892, 1.194, 15.012], [-2.811, -4.187, 15.067], [-6.701, -4.085, 15.049], [-4.683, -9.413, 15.035], [-8.742, 1.231, 15.036], [-7.739, -1.397, 15.038], [-5.676, -6.793, 15.04], [-9.755, 3.93, 15.053], [-11.908, -1.488, 15.014], [-9.832, -6.873, 15.072], [-3.88, -1.434, 15.071], [-3.705, -6.031, 15.387], [-11.688, -5.994, 15.415], [-5.761, -0.651, 15.39], [-12.769, -3.326, 15.386], [-6.772, 1.988, 15.389], [-4.685, -3.321, 15.413], [-22.332, -5.455, 17.5], [-17.92, -6.228, 17.875], [-23.823, -1.434, 17.767], [-24.931, -8.909, 17.876], [-20.766, -9.449, 17.761], [-26.566, -4.617, 17.877], [-23.502, -12.642, 17.88], [-19.267, -13.486, 17.5], [-20.322, -6.962, 19.226], [-26.044, -2.281, 19.444], [-21.836, -3.002, 19.225], [-22.981, -10.303, 19.444], [-18.777, -11.02, 19.218], [-24.576, -6.318, 19.136], [-21.513, -14.338, 19.141], [-27.327, -9.64, 19.227], [-24.201, -3.874, 21.623], [-19.932, -4.543, 21.623], [-15.663, -5.211, 21.623], [-26.94, -7.217, 21.623], [-22.671, -7.885, 21.623], [-18.402, -8.553, 21.623], [-25.41, -11.227, 21.623], [-21.141, -11.896, 21.623], [-22.268, -5.434, 23.134], [-17.999, -6.102, 23.134], [-23.798, -1.424, 23.134], [-25.007, -8.776, 23.134], [-20.738, -9.445, 23.134], [-26.537, -4.766, 23.134], [-23.477, -12.787, 23.134], [-19.208, -13.455, 23.134], [-20.335, -6.994, 25.405], [-26.134, -2.315, 25.405], [-21.865, -2.983, 25.405], [-23.074, -10.336, 25.405], [-18.805, -11.004, 25.405], [-24.604, -6.325, 25.405], [-21.544, -14.347, 25.405], [-27.343, -9.668, 25.405], [-24.201, -3.874, 26.915], [-19.932, -4.543, 26.915], [-15.663, -5.211, 26.915], [-26.94, -7.217, 26.915], [-22.671, -7.885, 26.915], [-18.402, -8.553, 26.915], [-25.41, -11.227, 26.915], [-21.141, -11.896, 26.915]]}, "structure_relaxed_by_DFT": {"cell_angstrom": [[-10.068, 5.347, 0.0], [-3.948, -10.695, 0.0], [0.0, 0.0, 32.415]], "elements": ["N", "N", "N", "N", "N", "N", "Mo", "Mo", "Mo", "Mo", "Mo", "Mo", "Mo", "Mo", "Mo", "Mo", "Mo", "Mo", "N", "N", "N", "N", "N", "N", "N", "N", "N", "N", "N", "N", "Mo", "Mo", "Mo", "Mo", "Mo", "Mo", "Mo", "Mo", "Mo", "Mo", "Mo", "Mo", "N", "N", "N", "N", "N", "N", "N", "N", "N", "N", "N", "N", "Mo", "Mo", "Mo", "Mo", "Mo", "Mo", "Mo", "Mo", "Mo", "Mo", "Mo", "Mo", "N", "N", "N", "N", "N", "N", "N", "N", "N", "N", "N", "N", "Mo", "Mo", "Mo", "Mo", "Mo", "Mo", "Mo", "Mo", "Mo", "Mo", "Mo", "Mo", "N", "N", "N", "N", "N", "N", "N", "N", "N", "N", "N", "N", "Mo", "Mo", "Mo", "Mo", "Mo", "Mo", "Mo", "Mo", "Mo", "Mo", "Mo", "Mo", "N", "N", "N", "N", "N", "N", "N", "N", "N", "N", "N", "N", "Mo", "Mo", "Mo", "Mo", "Mo", "Mo", "Mo", "Mo", "Mo", "Mo", "Mo", "Mo", "N", "N", "N", "N", "N", "N", "Sb", "Sb", "Sb", "Sb", "Sb", "Sb", "Sb", "Sb", "Sb", "Sb", "Sb", "Sb", "Sb", "Sb", "Sb", "Sb", "Sb", "Sb", "Sb", "Sb", "Sb", "Sb", "Sb", "Sb", "Sb", "Sb", "Sb", "Sb", "Sb", "Sb", "Sb", "Sb", "Sb", "Sb", "Sb", "Sb", "Sb", "Sb", "Sb", "Sb", "Sb", "Sb", "Sb", "Sb", "Sb", "Sb", "Sb", "Sb"], "positions_angstrom": [[-11.019, -1.142, 5.5], [-8.979, -6.489, 5.5], [-2.991, -1.142, 5.5], [-10.013, -3.822, 5.52], [-4.025, 1.526, 5.52], [-1.985, -3.822, 5.52], [-7.929, -3.026, 5.948], [-5.889, -8.374, 5.948], [-9.969, 2.321, 5.948], [-2.791, -5.67, 5.96], [-10.819, -5.67, 5.96], [-4.831, -0.323, 5.96], [-11.844, -2.978, 5.959], [-5.856, 2.369, 5.959], [-3.816, -2.978, 5.959], [-8.965, -0.358, 5.964], [-6.925, -5.705, 5.964], [-0.937, -0.358, 5.964], [-12.954, -4.945, 6.04], [-6.966, 0.403, 6.04], [-4.926, -4.945, 6.04], [-3.917, -7.618, 6.036], [-7.997, 3.076, 6.036], [-5.957, -2.271, 6.036], [-7.985, -4.558, 7.403], [-1.997, 0.79, 7.403], [-10.025, 0.79, 7.403], [-8.989, -1.918, 7.4], [-6.948, -7.266, 7.4], [-0.96, -1.918, 7.4], [-11.061, -1.164, 7.582], [-9.021, -6.511, 7.582], [-3.032, -1.164, 7.582], [-4.981, -6.474, 7.509], [-9.062, 4.22, 7.509], [-7.022, -1.127, 7.509], [-3.949, -9.185, 7.502], [-8.029, 1.51, 7.502], [-5.989, -3.837, 7.502], [-10.037, -3.823, 7.6], [-4.049, 1.525, 7.6], [-2.009, -3.823, 7.6], [-11.995, -3.05, 8.037], [-6.006, 2.297, 8.037], [-3.966, -3.05, 8.037], [-2.943, -5.715, 8.037], [-10.971, -5.715, 8.037], [-4.983, -0.368, 8.037], [-4.725, -7.934, 9.15], [-8.805, 2.761, 9.15], [-6.765, -2.587, 9.15], [-13.87, -5.287, 9.165], [-7.881, 0.061, 9.165], [-5.841, -5.287, 9.165], [-11.808, -4.519, 9.644], [-5.819, 0.828, 9.644], [-3.779, -4.519, 9.644], [-8.772, -1.941, 9.602], [-6.732, -7.289, 9.602], [-0.744, -1.941, 9.602], [-7.836, -4.395, 9.602], [-1.848, 0.952, 9.602], [-9.876, 0.952, 9.602], [-2.718, -7.163, 9.653], [-6.798, 3.532, 9.653], [-4.758, -1.815, 9.653], [-10.764, -1.044, 9.768], [-8.724, -6.391, 9.768], [-2.736, -1.044, 9.768], [-9.87, -3.766, 9.885], [-3.882, 1.582, 9.885], [-1.842, -3.766, 9.885], [-3.868, -6.089, 11.124], [-11.895, -6.087, 11.125], [-5.909, -0.74, 11.123], [-12.882, -3.374, 11.13], [-6.894, 1.972, 11.13], [-4.852, -3.375, 11.132], [-4.843, -8.042, 11.312], [-8.925, 2.654, 11.317], [-6.883, -2.697, 11.317], [-10.92, -2.554, 11.312], [-8.877, -7.909, 11.312], [-2.891, -2.557, 11.31], [-11.902, -0.026, 11.306], [-9.863, -5.372, 11.303], [-3.875, -0.02, 11.306], [-13.948, -5.27, 11.297], [-7.958, 0.08, 11.294], [-5.921, -5.266, 11.298], [-7.894, -4.543, 11.79], [-1.902, 0.807, 11.779], [-9.93, 0.804, 11.778], [-8.852, -1.855, 11.77], [-6.811, -7.206, 11.77], [-0.827, -1.859, 11.782], [-10.685, -4.084, 12.868], [-4.715, 1.26, 12.878], [-2.659, -4.078, 12.867], [-11.744, -1.422, 12.945], [-9.686, -6.762, 12.929], [-3.698, -1.416, 12.929], [-9.683, -0.64, 13.42], [-7.642, -5.99, 13.45], [-1.658, -0.636, 13.449], [-12.644, -3.374, 13.351], [-6.676, 2.031, 13.349], [-4.615, -3.334, 13.364], [-3.649, -5.913, 13.346], [-11.648, -5.942, 13.36], [-5.666, -0.623, 13.345], [-8.658, -3.308, 13.469], [-6.614, -8.658, 13.441], [-10.694, 2.029, 13.468], [-4.634, -7.91, 13.542], [-8.709, 2.78, 13.521], [-6.675, -2.554, 13.52], [-13.705, -5.221, 13.508], [-7.718, 0.122, 13.531], [-5.675, -5.23, 13.507], [-9.753, -2.18, 14.866], [-7.706, -7.545, 14.864], [-1.719, -2.19, 14.834], [-8.726, -4.872, 14.843], [-2.742, 0.482, 14.872], [-10.763, 0.463, 14.874], [-10.862, -4.1, 15.037], [-4.867, 1.196, 14.978], [-2.799, -4.191, 15.036], [-6.708, -4.09, 15.029], [-4.686, -9.434, 15.036], [-8.755, 1.235, 15.035], [-7.74, -1.417, 15.025], [-5.691, -6.79, 15.026], [-9.762, 3.919, 15.016], [-11.865, -1.469, 14.986], [-9.805, -6.861, 15.035], [-3.851, -1.425, 15.035], [-3.674, -6.026, 15.393], [-11.657, -5.983, 15.416], [-5.73, -0.634, 15.398], [-12.735, -3.312, 15.397], [-6.728, 1.991, 15.402], [-4.644, -3.315, 15.42], [-22.349, -5.48, 17.445], [-17.934, -6.254, 17.836], [-23.822, -1.429, 17.686], [-24.945, -8.933, 17.83], [-20.758, -9.464, 17.698], [-26.591, -4.615, 17.83], [-23.529, -12.638, 17.836], [-19.297, -13.484, 17.45], [-20.309, -6.983, 19.218], [-26.006, -2.269, 19.371], [-21.839, -2.983, 19.213], [-22.95, -10.293, 19.376], [-18.77, -11.001, 19.224], [-24.593, -6.327, 19.022], [-21.532, -14.345, 19.033], [-27.316, -9.654, 19.217], [-24.196, -3.876, 21.485], [-19.927, -4.544, 21.485], [-15.658, -5.213, 21.485], [-26.935, -7.218, 21.485], [-22.666, -7.886, 21.485], [-18.397, -8.555, 21.485], [-25.405, -11.229, 21.485], [-21.136, -11.897, 21.485], [-22.263, -5.436, 22.995], [-17.994, -6.104, 22.995], [-23.793, -1.425, 22.995], [-25.002, -8.778, 22.995], [-20.733, -9.446, 22.995], [-26.532, -4.767, 22.995], [-23.472, -12.788, 22.995], [-19.203, -13.457, 22.995], [-20.33, -6.995, 25.266], [-26.13, -2.316, 25.266], [-21.86, -2.985, 25.266], [-23.069, -10.337, 25.266], [-18.8, -11.006, 25.266], [-24.599, -6.327, 25.266], [-21.539, -14.348, 25.266], [-27.338, -9.669, 25.266], [-24.196, -3.876, 26.776], [-19.927, -4.544, 26.776], [-15.658, -5.213, 26.776], [-26.935, -7.218, 26.776], [-22.666, -7.886, 26.776], [-18.397, -8.555, 26.776], [-25.405, -11.229, 26.776], [-21.136, -11.897, 26.776]]}, "work_of_adhesion_is_capped": "The calculated work to part is larger than the metal's own work of cohesion, so the work of adhesion is the latter. The work to part is the interface's, and a margin of under about 0.1 J/m² doesn't settle which would break first.", "run_times": ["search of a film's placings with PET-MAD (192 atoms): 165 s on 16 vCPUs (Intel Xeon).", "r²SCAN+rVV10 relaxation of a slab, 5 runs (48 to 192 atoms): 30 to 758 s each on 16 vCPUs (AMD EPYC)."]}